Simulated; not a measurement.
{"formula": "Hg2SeS", "space_group": "I-42d", "property": "surface energy and work function", "of": {"face": "(1 0 1)", "terminations": ["half a plane of Se, with Hg at 0.67 Å beneath it as cut", "half a plane of Se, with Hg at 0.75 Å beneath it as cut"]}, "method": {"name": "r²SCAN+rVV10 on a slab", "program": "dft", "known_error": "In our r²SCAN tests, work functions were 0.2 eV too low on average and up to 0.7 (37 faces of 16 crystals), and five elements' mean surface energies within 21% of measurement; compounds' are untested."}, "notes": ["The surface stress is rough: in our test on one face of a metal, it went from 0.8 to 1.9 N/m with the mesh and the thickness.", "The cut leaves half of one plane on each side, and a face that ends in a whole plane can have very different values.", "The cut breaks 7.4 Hg–Se (2.66 Å) and 2.5 Hg–S (2.56 Å) bonds per nm², for the two new faces together.", "The slab's two sides differ, so its energy and stress are their means, and any pair of numbers is in the order of the terminations.", "The slab is bare and stoichiometric. A learned potential (PET-OMat) chose its cut and starting positions, from which r²SCAN+rVV10 relaxed it, with its middle held. A reconstruction may have been missed, and no other thickness was tried.", "The values leave out spin–orbit coupling."], "caution": "Some of these results are doubtful; see the notes after them.", "structure": {"cell": {"a": 6.021, "c": 12.019}, "sites": [["Hg", "8d", 0.2647, 0.25, 0.125], ["Se", "4a", 0, 0, 0], ["S", "4b", 0, 0, 0.5]], "relaxed_in": "r²SCAN+rVV10", "starting_structure": "a calculated one from the Alexandria database", "slab": {"atoms": 48, "thickness_A": 16.1, "surface_cell": {"a": 7.36, "b": 11.26, "gamma": 102.5}}}, "values": {"mean_surface_energy_J_per_m2": 0.39, "work_function_eV": null, "mean_tensile_surface_stress_averaged_over_directions_N_per_m": 0.1, "outer_atoms_move_out_from_slab_middle_A": [{"Se": 0.08}, {"Se": -0.01}]}, "ground_state": {"method": "r²SCAN+rVV10", "program": "dft", "energy_above_hull_meV_per_atom": 35, "magnetic_order": "none"}, "notes_on_the_results": {"notes": ["The crystal has next to no gap, but the slab has one of 0.39 eV, and its Fermi level is taken at the middle of that. So its levels are unreliable, and aren't given as values.", "Relaxing moves Hg atoms by up to 1.4 Å, so the values are of a face that has rearranged, and may no longer end as it was cut.", "The atoms of so soft a crystal can stay where the learned potential left them, with forces under the limit, so the outer atoms' moves are unsure.", "Another cut of this face gives 0.39 J/m².", "The remaining notes are on the crystal's structure and ground state.", "The ground state's bands, in r²SCAN+rVV10, touch or overlap only slightly, and that functional can close a real gap."]}, "run_times": {"this_property": ["The learned potential PET-OMat, first guess at the structure, which DFT may not use (8 atoms): 9 s on 4 vCPUs (AMD EPYC).", "The learned potential PET-OMat, screening and relaxations of candidate slabs, 3 runs (at most 112 atoms): from 32 s (1 face) to 5.3 min (13 faces) on 16 vCPUs (AMD EPYC), summing to 7.6 min.", "r²SCAN+rVV10 relaxation in a fixed cell, 4 runs (cell with vacuum): from 74 s (24 atoms, 25 k-points, 8 steps) to 4.0 min (48 atoms, 20 k-points, 8 steps) on 16 vCPUs (AMD EPYC), summing to 9.0 min.", "r²SCAN+rVV10 single point, 8 runs: from 20 s (8 atoms, 1,024 k-points) to 2.5 min (48 atoms, 40 k-points, cell with vacuum) on 16 vCPUs, summing to 10 min.", "r²SCAN+rVV10 single point with band energies, 3 runs (cell with vacuum): from 64 s (24 atoms, 81 k-points, bands at 16 k-points) to 3.6 min (48 atoms, 40 k-points, bands at 17 k-points) on 16 vCPUs (AMD EPYC), summing to 6.7 min.", "Together these used 8.9 vCPU-hours.", "These runs were for 4 cuts of its faces together."]}}